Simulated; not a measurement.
{"formula": "Ba2BiInSe5", "space_group": "Cmc2_1", "property": "the gap in a hybrid whose exact exchange follows the crystal's screening at every distance", "method": {"name": "a range-separated dielectric-dependent hybrid, starting from the crystal as relaxed in r²SCAN+rVV10", "program": "dft", "run_in": "DD-RSH-CAM with spin–orbit coupling", "in_general": "DD-RSH-CAM (Chen et al., 2018, Phys. Rev. Materials 2, 073803) has full exact exchange at short range, and at long range a share 1/ε∞, by r²SCAN. Elements beyond Ni bring spin–orbit coupling, except beside some lanthanides. Zero-point motion is omitted. On 37 semiconductors without O or Cu, at measured cells, its mean error was 0.16 eV, and plain HSE06's 0.22. Many oxides' gaps are 0.5 to 1 eV too wide. The DFT code gives the permittivity, the screening and the levels. Our own scripts fit the range, and find the band edges, taking levels between the k-mesh's points from a like hybrid of shorter range."}, "structure": {"cell": {"a": 4.325, "b": 19.093, "c": 13.23}, "sites": [["Ba", "4a", 0, 0.1134, 0], ["Ba", "4a", 0, 0.129, 0.3735], ["Bi", "4a", 0, 0.2163, 0.6632], ["In", "4a", 0, 0.442, 0.2438], ["Se", "4a", 0, 0.045, 0.6322], ["Se", "4a", 0, 0.2847, 0.0177], ["Se", "4a", 0, 0.3125, 0.32], ["Se", "4a", 0, 0.3585, 0.6843], ["Se", "4a", 0, 0.4957, 0.914]], "relaxed_in": "r²SCAN+rVV10", "starting_structure": "a measured one from the Crystallography Open Database"}, "values": {"band_gap_by_DD-RSH-CAM_in_eV": 1.91, "excess_of_the_least_direct_gap_over_the_band_gap_by_DD-RSH-CAM_in_eV": 0.31, "electronic_permittivity_by_r²SCAN": 7.35, "inverse_range_of_the_screening_in_Å⁻¹": 1.19}, "notes_on_the_results": {"notes": ["The DFT code calculated the crystal as relaxed in r²SCAN+rVV10, with no atom moved, and made its orbitals self-consistent in the dielectric-dependent hybrid DD-RSH-CAM. Here its share of exact exchange falls from 100% at short range to 13.6% at long range, and the rest is PBE's. The share is half way down when two electrons are 0.40 Å apart.", "The share at long range is the inverse of the electronic permittivity, which by perturbation theory in r²SCAN is 7.35, the mean of the principal values 6.87, 6.89 and 8.28.", "The inverse range, μ = 1.19 Å⁻¹, is fitted to the screening, as calculated at 1240 wavevectors in the random-phase approximation on r²SCAN's bands.", "Band gap in DD-RSH-CAM, with spin–orbit coupling: 1.91 eV, indirect, from a point near k = (0.26, 1, 0) to Γ. The least direct gap is 2.22 eV, at Γ. Without the coupling the band gap is 2.03 eV. The change that the coupling makes was found on a coarser k-mesh. Here k is in the reciprocal axes of the conventional cell."]}, "run_times": {"this_calculation": ["r²SCAN DFPT permittivity and Born charges with their ground state (18 atoms, 40 k-points, further k-points of its own for the field's response): 96 s on 16 vCPUs (AMD EPYC).", "RPA@r²SCAN dielectric matrix at one q-point with its ground state (18 atoms, 3 k-points, 2,279 empty bands, 100 eV screening cutoff): 3.8 min on 16 vCPUs (AMD EPYC).", "DD-RSH-CAM single point (18 atoms, 24 k-points): 1.9 min on 32 vCPUs (AMD EPYC).", "DD-RSH-CAM single point (18 atoms, 10 k-points): 4.5 min on 16 vCPUs (Intel Xeon).", "DD-RSH-CAM's screened stand-in single point with band energies (18 atoms, 24 k-points, bands at 4 k-points): 3.1 min on 32 vCPUs (AMD EPYC).", "DD-RSH-CAM's screened stand-in single point with band energies (18 atoms, 10 k-points, bands at 5 k-points): 6.2 min on 16 vCPUs (Intel Xeon).", "r²SCAN+SOC single point with band energies (18 atoms, 10 k-points, with a search for the band edges over many further k-points): 41 s on 16 vCPUs (AMD EPYC).", "DD-RSH-CAM+SOC single point (18 atoms, 10 k-points): 6.0 min on 32 vCPUs (AMD EPYC).", "DD-RSH-CAM's screened stand-in+SOC single point with band energies (18 atoms, 10 k-points, bands at 1 k-point): 17 min on 32 vCPUs (AMD EPYC).", "Together these used 20 vCPU-hours."]}}